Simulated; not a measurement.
{"formula": "Sr2InTiS5", "space_group": "Cmc2_1", "property": "effective masses", "method": {"name": "r²SCAN without spin–orbit coupling or phonons, as the bare bands' conductivity masses, averaged over each edge's carriers at 300 K", "program": "The DFT code and BoltzTraP2 26.3.1"}, "notes": ["A carrier's mass is the harmonic mean over directions.", "The distance to the next band is the least at one k-point, among the states within 0.1 eV of the edge.", "Spin–orbit coupling on its heavy atoms can change the masses markedly.", "The moments are held in their order, which a real crystal may have lost at 300 K. Another order, even of nearly the same energy, can halve or double a heavy mass.", "Values are capped at 50 mₑ. A heavier mass is only rough, and the interpolation's noise can make it far too light.", "Coordinates of k are in the reciprocal axes of the conventional cell.", "The remaining notes are on the crystal's structure and ground state.", "r²SCAN can choose the wrong magnetic order, or give one to a crystal that really has none."], "caution": "Some of these results are doubtful; see the notes after them.", "values": {"electron_mass_mₑ": 27, "electron_masses_by_direction_mₑ": {"along a": 13, "along b": 36, "along c": "over 50"}, "electron_density_of_states_mass_mₑ": 14, "effective_density_of_conduction_states_at_300_K_per_cm3": 1.3e+21, "conduction_bottom_at": "near k = (0.4, 1, 0)", "distance_to_the_next_conduction_band_of_its_spin_eV": 0.18, "hole_mass_mₑ": 9.4, "hole_masses_by_direction_mₑ": {"along a": 3.2, "along c": "over 50", "along b": "over 50"}, "hole_density_of_states_mass_mₑ": 13, "effective_density_of_valence_states_at_300_K_per_cm3": 1.2e+21, "valence_top_at": "near k = (0.31, 0.93, 0.47)", "distance_to_the_next_valence_band_of_its_spin_eV": 1.54}, "structure": {"cell": {"a": 3.955, "b": 17.092, "c": 12.392}, "sites": [["Sr", "4a", 0, 0.1154, 0], ["Sr", "4a", 0, 0.1392, 0.3812], ["In", "4a", 0, 0.4486, 0.2376], ["Ti", "4a", 0, 0.2192, 0.663], ["S", "4a", 0, 0.0578, 0.6225], ["S", "4a", 0, 0.2858, 0.0358], ["S", "4a", 0, 0.3076, 0.3033], ["S", "4a", 0, 0.3562, 0.683], ["S", "4a", 0, 0.4938, 0.9131]], "relaxed_in": "r²SCAN", "starting_structure": "a calculated one from the Alexandria database"}, "ground_state": {"method": "r²SCAN", "program": "dft", "energy_above_hull_meV_per_atom": 58, "magnetic_order": "antiferromagnetic"}, "notes_on_the_results": {"notes": ["Electrons, whose edge lies at a point near k = (0.4, 1, 0): 12.7 mₑ along a, 35.7 along b and 210 along c, with a harmonic mean of 26.9. Their density-of-states mass, with all bands and valleys, is 13.8 mₑ. At the edge's own wavevector, the next band of its spin lies 0.22 eV higher. Among the states within 0.1 eV of the edge, that vertical distance falls to about 0.18 eV.", "Holes, whose edge lies at a point near k = (0.31, 0.93, 0.47): 3.16 mₑ along a, 570 along c and 1400 along b, with a harmonic mean of 9.41. Their density-of-states mass, with all bands and valleys, is 13.3 mₑ. At the edge's own wavevector, the next band of its spin lies 1.88 eV lower. Among the states within 0.1 eV of the edge, that vertical distance falls to about 1.54 eV.", "HSE06 puts the conduction bottom at Γ, so the electrons' masses may differ from these.", "HSE06 puts the valence top near k = (0.2, 1, 0), so the holes' masses may differ from these.", "The gap of these bands, 0.76 eV, is well under HSE06's, 2.41, but HSE06 can overstate the gaps of such compounds, so either may be the nearer.", "The remaining notes are on the crystal's structure and ground state.", "Without a U, the gap in r²SCAN of a compound with moments on an open d shell can be several times too narrow."], "on_the_method": {"known_error": "We have no test on magnets or on bands as narrow as its electrons' and holes', whose masses depend strongly on the functional, and whose real carriers often hop as small polarons."}}, "run_times": {"this_property": ["r²SCAN single point with band energies, 6 runs (18 atoms, 120 k-points, spin-polarised): from 29 s (bands at 6 k-points) to 2.2 min (bands at 320 k-points) on 16 vCPUs (AMD EPYC), summing to 7.1 min.", "BoltzTraP2, band interpolation and Boltzmann transport (18 atoms, 8 bands, 238 irreducible k-points): 4 s on 4 vCPUs (AMD EPYC).", "Together these used 1.9 vCPU-hours."]}}